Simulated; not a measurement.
{"formula": "SrHgSn", "space_group": "P6_3mc", "property": "optical response and colour of a metal", "method": {"name": "r²SCAN", "program": "dft", "known_error": "In our tests on 21 metals, its reflectance near 633 nm missed the measured one by 4 percentage points in the median, but by 19 to 28 in copper, TiN and AuAl₂, and in an earlier test by 38 in VN."}, "notes": ["The spectrum is that of independent particles, without local fields or spin–orbit coupling. The free electrons' damping isn't calculated, but taken as 0.1 eV. The transitions between bands are smeared by 0.1 eV, and their lifetimes, which would smooth peaks and dips, are left out.", "A reflectance is a flat surface's at normal incidence, and the colour is that of its mirror reflection in daylight. They and ε are means over polarisations. The film is free-standing and has that mean ε, and the sunlight is AM1.5G. The sphere is far smaller than the wavelength, and a value for a range is a mean over photon energy.", "The lowest plasmon is taken as the first energy at which ε₁ rises through zero with an ε₂ under 2, or under 5 if that zero is sharp. The strongest peak of energy loss can lie far higher. Over 8 eV ε₁ often grazes zero, so the plasmon can be many eV wide, and another zero could have counted. Its energy hasn't been tested against measurement."], "caution": "The crystal's structure or ground state is in some doubt; see the notes after the results.", "structure": {"cell": {"a": 4.932, "c": 8.345}, "sites": [["Sr", "2a", 0, 0, 0], ["Hg", "2b", "1/3", "2/3", 0.2046], ["Sn", "2b", "1/3", "2/3", 0.7825]], "relaxed_in": "r²SCAN", "starting_structure": "a calculated one from the Materials Project"}, "values": {"unscreened_plasma_energy_of_free_electrons_eV": 1.5, "least_unscreened_plasma_energy_over_polarisations_eV": 1.16, "polarisation_of_plasmon_and_onset": "across c", "lowest_plasmon_eV": 10.51, "interband_onset_eV": null, "reflectance_percent": {"450 nm": 60, "550 nm": 67, "633 nm": 67, "650 nm": 67}, "permittivity_at_633_nm": {"ε1": -3.3, "ε2": 43}, "interband_ε2": {"0.5 eV": 7.4, "0.75 eV": 13, "1 eV": 17, "1.25 eV": 23, "1.5 eV": 26, "2 eV": 40, "3 eV": 12, "5 eV": 4.7}, "plasmonic_quality_−ε1/ε2_at_633_nm": 0.08, "colour_CIELAB": {"L*": 85, "a*": -2, "b*": 5, "C*": 6}, "sunlight_absorbed_by_an_opaque_piece_percent": 42, "daylight_through_a_10_nm_film_percent": 15, "width_of_hyperbolic_range_eV": 0.0, "absorption_of_a_small_sphere_in_water_um2_per_um3": {"400 to 700 nm": 15, "700 to 1350 nm": 2.2}, "mean_interband_ε2_from_800_to_2500_nm": 18}, "ground_state": {"method": "r²SCAN", "program": "dft", "energy_above_hull_meV_per_atom": 0, "magnetic_order": "none"}, "notes_on_the_results": {"notes": ["The free electrons' plasma energy is 1.50 eV (1.6 across c and 1.2 along c). The plasmon is given for light polarised across c, where the crystal conducts best. That polarisation's ε₁ first rises through zero at 0.34 eV, but with an ε₂ of 12 that is too damped to count as a plasmon. The lowest zero that is sharp, or has little loss, is the plasmon at 10.51 eV.", "Up to 8 eV, the mean ε₂ of the transitions between bands has a local peak of 49 at 1.8 eV. For light polarised across c, the ε₂ of the transitions between bands is already over 1 at 0.3 eV, the lowest energy that is looked at, so no onset is given. A clear window, in which it stays under 1 just above the plasmon, is looked for only where the plasmon lies under 5 eV.", "At 633 nm, by axis, ε is 3.5 + 46i across c and −17 + 37i along c. Depending on the polarisation, it reflects 65% across c and 72% along c, a contrast of 7 points.", "The absorption of a small sphere of it in water has no strong, clear peak between 0.5 and 5 eV, but rises to 92 μm² per μm³ by 5 eV. The sphere's plasmon needs ε₁ near −3.5 and a small ε₂.", "From 4.15 eV to 5.32 eV, ε₁ is negative for one polarisation and positive for another, and that is the widest of several such stretches. But to count as hyperbolic it has to be larger in size than ε₂ in both, and no such range is 0.05 eV wide. Within that stretch it comes nearest at 4.60 eV, where ε is −5.7 + 7.4i across c and 1.2 + 4.3i along c.", "The remaining notes are on the crystal's structure and ground state.", "Learned potentials relaxed some other structures of this formula and put them higher, and DFT didn't calculate them, so one may still be lower."]}, "run_times": {"this_property": ["r²SCAN single point with independent-particle optics (6 atoms, 486 k-points, 58 empty bands): 17 min on 4 vCPUs (AMD EPYC)."]}}